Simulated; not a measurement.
{"formula": "C8H12F6N4O6S2Zn", "space_group": "P-1", "property": "orbital make-up of the electronic states", "method": {"name": "r²SCAN+rVV10, with Löwdin's projections of the states", "program": "our DFT code", "known_error": "In our tests on 61 crystals, our DFT code and VASP agreed within 0.05 eV on a centre and 1 point on a share nine times in ten, but another choice of orbitals often changes a share by 10 to 60% of itself, and typically moves a centre by 0.1 eV, or by 0.3 for an early metal's d and 0.7 for a metal's p."}, "notes": ["Our DFT code projects the states on free atoms' orbitals, made orthogonal by Löwdin's method, and our own script averages over energy, so counts and shares are approximate.", "A shell's centre is the mean energy of the middle 80% of its filled states, over all its element's atoms, and its marks are the means around their 10% and 90% points. Its count includes its share of the bonds, so a formally empty shell has one too.", "In our tests against measurement (in arXiv:1505.05245 and arXiv:2007.11150), r²SCAN put the d states of Zn and Cd 1.6 to 3.2 eV too high.", "Energies are from the valence-band top, and states are counted down to −12 eV, or −17 for Zn 3d. A shell may have gaps between its marks, so its centre is a mean and needn't be a level. Weight in a distant band can pull a mark far out, and the centre too.", "The shares of the highest filled and the lowest empty state are means over any states that are degenerate with them. Those within 0.3 eV can differ, since a flatter band nearby can outweigh that state.", "The rest of the states lies in shells that aren't named, such as most elements' outer s, or in no orbital, as between the atoms. Most metals' empty p shells aren't projected on, so their neighbours' counts and shares take in part of that weight.", "The remaining notes are on the crystal's structure and ground state.", "The gap in r²SCAN+rVV10 is typically 20 to 30% too narrow, by our tests."], "caution": "Some of these results are doubtful; see the notes after them.", "structure": {"cell": {"a": 8.858, "b": 9.444, "c": 10.951, "alpha": 97.14, "beta": 111.55, "gamma": 96.44}, "sites": [["Zn", "1a", 0, 0, 0], ["Zn", "1c", 0, 0.5, 0], ["C", "2i", 0.0279, 0.2896, 0.6338], ["C", "2i", 0.1027, 0.128, 0.7906], ["C", "2i", 0.196, 0.0982, 0.6109], ["C", "2i", 0.2447, 0.3931, 0.369], ["C", "2i", 0.3315, 0.3921, 0.0568], ["C", "2i", 0.3522, 0.8925, 0.3259], ["C", "2i", 0.3846, 0.5348, 0.8003], ["C", "2i", 0.4924, 0.2042, 0.1176], ["O", "2i", 0.0192, 0.608, 0.8407], ["O", "2i", 0.0336, 0.7812, 0.696], ["O", "2i", 0.1265, 0.1855, 0.1631], ["O", "2i", 0.149, 0.6846, 0.1467], ["O", "2i", 0.2197, 0.9067, 0.071], ["O", "2i", 0.4237, 0.7495, 0.1413], ["N", "2i", 0.0982, 0.0923, 0.8873], ["N", "2i", 0.1096, 0.1703, 0.6848], ["N", "2i", 0.2047, 0.4272, 0.0044], ["N", "2i", 0.4751, 0.3557, 0.1094], ["H", "2i", 0.0085, 0.6542, 0.2915], ["H", "2i", 0.0795, 0.7527, 0.4582], ["H", "2i", 0.1136, 0.3642, 0.6118], ["H", "2i", 0.1193, 0.0808, 0.5047], ["H", "2i", 0.2184, 0.995, 0.6424], ["H", "2i", 0.3125, 0.1668, 0.6301], ["H", "2i", 0.2767, 0.5542, 0.821], ["H", "2i", 0.3633, 0.5445, 0.6971], ["H", "2i", 0.3844, 0.1329, 0.0435], ["H", "2i", 0.4108, 0.4274, 0.8169], ["H", "2i", 0.398, 0.8147, 0.9007], ["H", "2i", 0.4944, 0.8153, 0.783], ["S", "2i", 0.058, 0.2837, 0.2344], ["S", "2i", 0.2795, 0.7972, 0.1515], ["F", "2i", 0.2014, 0.4912, 0.4438], ["F", "2i", 0.2338, 0.9496, 0.3521], ["F", "2i", 0.3302, 0.3086, 0.4479], ["F", "2i", 0.3433, 0.4637, 0.3209], ["F", "2i", 0.4041, 0.7991, 0.408], ["F", "2i", 0.4774, 1, 0.3515]], "relaxed_in": "r²SCAN+rVV10", "starting_structure": "a measured one from the Crystallography Open Database"}, "values": {"filled_shells": {"Zn 3d": {"electrons_per_atom": 9.9, "centre_eV": -4.6, "lower_mark_eV": -6.3, "upper_mark_eV": -2.6}, "C 2p": {"electrons_per_atom": 2.4, "centre_eV": -5.19, "lower_mark_eV": -9.1, "upper_mark_eV": -2.8}, "O 2p": {"electrons_per_atom": 4.9, "centre_eV": -3.54, "lower_mark_eV": -7.4, "upper_mark_eV": -1.3}, "N 2p": {"electrons_per_atom": 3.3, "centre_eV": -3.91, "lower_mark_eV": -7.3, "upper_mark_eV": -0.2}, "H 1s": {"electrons_per_atom": 0.6, "centre_eV": -4.79, "lower_mark_eV": -7.6, "upper_mark_eV": -2.4}, "S 3p": {"electrons_per_atom": 1.4, "centre_eV": -6.7, "lower_mark_eV": -10.1, "upper_mark_eV": -4.4}, "F 2p": {"electrons_per_atom": 5.1, "centre_eV": -6.32, "lower_mark_eV": -9.8, "upper_mark_eV": -4.4}}, "shares_within_0.3_eV_of_the_valence_band_top_percent": {"N 2p": 77, "H 1s": 12, "C 2p": 5, "O 2p": 3, "Zn 3d": 1, "the rest": 2}, "shares_within_0.3_eV_of_the_conduction_band_bottom_percent": {"C 2p": 47, "N 2p": 35, "H 1s": 3, "S 3p": 1, "O 2p": 1, "the rest": 13}, "shares_of_the_highest_filled_state_percent": {"N 2p": 77, "H 1s": 12, "C 2p": 5, "Zn 3d": 2, "O 2p": 2, "the rest": 2}, "shares_of_the_lowest_empty_state_percent": {"C 2p": 47, "N 2p": 35, "H 1s": 3, "S 3p": 1, "O 2p": 1, "the rest": 13}}, "ground_state": {"method": "r²SCAN+rVV10", "program": "our DFT code", "energy_above_hull_meV_per_atom": 325, "magnetic_order": "none"}, "notes_on_the_results": {"notes": ["What a shell has below the lowest energy that is counted, as in the 2s bands of N, O and F, is left out, so its count can be short. That limit may run through a band here, so the marks and centres of S 3p may depend on it.", "The remaining notes are on the crystal's structure and ground state.", "Its volume ends 6% smaller than in the measured structure from which it began. The calculation leaves out thermal and zero-point expansion."]}, "run_times": {"this_property": ["Our DFT code, r²SCAN+rVV10 single point with density of states (78 atoms, 3×3×3 k-mesh, 252-point k-mesh for the density of states): 6.1 min on 16 vCPUs (AMD EPYC)."]}}